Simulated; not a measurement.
{"formula": "C10H10Cl6N2Pt", "space_group": "Ibam", "property": "relaxed structure and formation energy", "method": {"name": "r²SCAN+rVV10", "program": "dft", "known_error": "On molecular and organic crystals with hydrogen in our tests, none with a Hubbard U, it put 14 formation energies 0.1 eV per atom below their measured enthalpies, and made volumes 5% too small, on average. Its competing phases and elements may have used any of our builds. Put on one zero, their energies agreed within 0.13 meV per atom in nine of ten, but about one magnetic run in fifty ended in another state."}, "notes": ["The values with spin–orbit coupling rest on a further run, with no atom moved. All the others leave it out.", "The hull is built from a list of measured and predicted phases of these elements, in the same method. Most of those were relaxed by a learned potential and then loosely by DFT, which in a few left the potential's cell as it was.", "In our tests the cohesive energies of 22 transition metals missed by 0.4 eV per atom on average, and a compound carries its elements' errors in proportion.", "The formation energy leaves out zero-point energy, which matters with so much hydrogen, and in our tests those of compounds rich in N–H bonds lay 0.06 to 0.19 eV per atom below their measured enthalpies.", "The cohesive energy is relative to free atoms, and not to free molecules.", "An organic compound can lie far above the hull and still keep, since its bonds change only over high barriers.", "The groups are judged by their atoms' distances, and leave out bonds to metals.", "A label such as H1 counts that element's sites, in the structure's order.", "The formation energy is relative to N₂ molecules, H₂ molecules, fcc Pt, graphite and Cl₂ molecules.", "Our list of phases has no other structure of this formula, so none was compared."], "caution": "Some of these results are doubtful; see the notes after them.", "values": {"formation_energy_eV_per_atom": -0.292, "energy_above_hull_meV_per_atom": 173, "cohesive_energy_eV_per_atom": 4.57, "band_gap_eV": 1.87, "gap_is_direct": false, "least_direct_gap_eV": 1.89, "density_g_per_cm3": 2.63, "volume_Å3_per_atom": 12.31, "magnetic_order": "none", "formation_energy_with_spin_orbit_eV_per_atom": -0.294, "band_gap_with_spin_orbit_eV": 1.81, "least_direct_gap_with_spin_orbit_eV": 1.83, "covalent_groups_of_non_metals_per_formula_unit": {"C10H10N2": 1}, "dimensions_of_bonding": 0, "is_polar": false, "nearest_neighbours_Å": {"N–H": 1.02, "H–C": 1.08, "C–C": 1.38, "Pt–Cl": 2.33}, "neighbours": {"N": "1 H at 1.02 Å and 2 C at 1.34 Å (C–N–C 123°)", "H1": "1 N at 1.02 Å, facing 2 Cl at 2.44 Å (N–H···Cl 141°)", "H2 and H3": "1 C at 1.08 Å", "Pt": "6 Cl at 2.33 Å [PtCl₆ octahedron]", "C1": "3 C (2 at 1.40 and 1 at 1.47 Å)", "C2": "1 H at 1.08 Å, 1 N at 1.34 Å and 1 C at 1.38 Å (N–C–C 119°)", "C3": "1 H at 1.08 Å and 2 C at 1.38 and 1.40 Å (C–C–C 119°)", "Cl1, Cl2 and Cl3": "1 Pt at 2.33 Å"}, "lowest_mixture_of_other_formulas": [{"formula": "(NH4)2PtCl6", "space_group": "P2_1/c", "share_of_atoms": 0.586, "formation_energy_eV_per_atom": -0.754, "structure_is_by_analogy": true}, {"formula": "C", "share_of_atoms": 0.328}, {"formula": "CH4", "space_group": "I-43m", "share_of_atoms": 0.086, "formation_energy_eV_per_atom": -0.258, "structure_is_from": "the Materials Project"}], "energy_above_that_mixture_meV_per_atom": 173}, "structure": {"cell": {"a": 7.254, "b": 12.771, "c": 15.419}, "sites": [["N", "8g", 0, 0.2295, 0.25], ["H", "8g", 0, 0.1493, 0.25], ["H", "16k", 0.0967, 0.2309, 0.1234], ["H", "16k", 0.1012, 0.427, 0.118], ["Pt", "4c", 0, 0, 0], ["C", "8g", 0, 0.4424, 0.25], ["C", "16k", 0.0554, 0.2793, 0.1777], ["C", "16k", 0.0552, 0.3872, 0.1761], ["Cl", "8h", 0, 0, 0.151], ["Cl", "8j", 0.1522, 0.8389, 0], ["Cl", "8j", 0.2185, 0.5871, 0]], "relaxed_in": "r²SCAN+rVV10", "before_relaxation": {"source": "a measured one from the Crystallography Open Database", "space_group": "Ibam", "cell": {"a": 7.476, "b": 12.837, "c": 15.362}, "sites": [["N", "8g", 0, 0.2298, 0.25], ["H", "8g", 0, 0.1628, 0.25], ["H", "16k", 0.0931, 0.2415, 0.1301], ["H", "16k", 0.0934, 0.4225, 0.1268], ["Pt", "4c", 0, 0, 0], ["C", "8g", 0, 0.4426, 0.25], ["C", "16k", 0.0553, 0.2793, 0.1784], ["C", "16k", 0.056, 0.3872, 0.1764], ["Cl", "8h", 0, 0, 0.1509], ["Cl", "8j", 0.1485, 0.8408, 0], ["Cl", "8j", 0.2277, 0.5867, 0]]}}, "measured": ["Measured at 173 K: a = 7.476 Å, b = 12.837 Å and c = 15.362 Å (Dolling et al., Chemical Communications, 2001; COD 7114912). The relaxed volume is 3.1% smaller. In the measured cell, the relaxed fractional coordinates put every atom but H within 0.07 Å of its measured place, and every H within 0.18 Å. A measured place of H is often rough, above all where it was found with X-rays, which hardly see H and put it too near the atom that it is bonded to."], "notes_on_the_results": {"notes": ["DFT reaches this structure both by itself and after a learned potential has taken the relaxation's first steps. No distortion of lower symmetry was looked for, except any that an order of spins or orbitals brings, so the crystal may be unstable against one.", "The strongest bonds, judged by their lengths, form separate C₁₀H₁₀N₂ and PtCl₆ groups, and the shortest contact between those is H–Cl at 2.44 Å. Between atoms other than H it is Cl–Cl at 3.05 Å.", "No moments survive from a start with parallel spins.", "The band gap is indirect, from a point near k = (0.56, 0, 0) to Γ. The least direct gap lies at a point near k = (0.42, 0, 0). Here k is in the reciprocal axes of the conventional cell.", "In our tests on crystals of molecules, so narrow a gap in r²SCAN+rVV10 was typically 25 to 40% narrower than HSE06's."]}, "run_times": {"relaxation_and_ground_state": ["The learned potential PET-MAD, first guess at the structure, which DFT may not use (58 atoms): 20 s on 4 vCPUs (Intel Xeon).", "r²SCAN+rVV10 single point, 3 runs (58 atoms): from 11 s (16 k-points) to 32 s (3×3×3 k-mesh, spin-polarised) on 16 vCPUs (Intel Xeon), summing to 75 s.", "r²SCAN+rVV10 relaxation, 4 runs (58 atoms): from 21 s (72 k-points, 2 steps) to 40 s (24 k-points, 5 steps) on 16 vCPUs (Intel Xeon), summing to 2.2 min.", "r²SCAN+rVV10 single point with band energies, 3 runs (58 atoms, 24 k-points): from 17 s (bands at 29 k-points) to 36 s (bands at 30 k-points) on 16 vCPUs (Intel Xeon), summing to 75 s.", "r²SCAN+rVV10+SOC single point with band energies (58 atoms, 16 k-points, bands at 12 k-points): 43 s on 16 vCPUs (Intel Xeon).", "Together these used 88 vCPU-minutes."]}}